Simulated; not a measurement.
{"formula": "Nd4N2Se3", "space_group": "C2/c", "property": "Bader charges", "method": {"name": "r²SCAN, with Bader's analysis of the density", "program": "our DFT code", "known_error": "In our tests on ten compounds of lanthanides with 4f in the core, our DFT code's charge on the lanthanide was 0.03 to 0.08 e higher than VASP's, and no other element's differed by more."}, "notes": ["A Bader charge is not an oxidation state: in a salt it's usually smaller, and in an alloy it also counts how the atoms share the space.", "Our own script averages the atoms' charges, and gives any maximum of the density on a bond between two like atoms of a non-metal or metalloid to those atoms.", "The remaining notes are on the crystal's structure and ground state.", "Nd is calculated as trivalent, with its 4f electrons held in the core, so their moment and levels are left out. Its PAW file is pslibrary's, regenerated with an added f projector that was set by agreement with VASP.", "The gap in r²SCAN is typically 20 to 30% too narrow, by our tests."], "values": {"mean_charges_e": {"Nd": 1.89, "N": -1.74, "Se": -1.35}, "mean_basin_volumes_Å3": {"Nd": 19.9, "N": 17.2, "Se": 34.5}}, "structure": {"cell": {"a": 13.135, "b": 10.214, "c": 6.48, "beta": 90.13}, "sites": [["Nd", "8f", 0.1264, 0.1838, 0.4707], ["Nd", "8f", 0.165, 0.4206, 0.9279], ["N", "8f", 0.2057, 0.3763, 0.5849], ["Se", "4e", 0, 0.4038, 0.25], ["Se", "8f", 0.1154, 0.1314, 0.9644]], "relaxed_in": "r²SCAN", "starting_structure": "a measured one from the Crystallography Open Database"}, "ground_state": {"method": "r²SCAN", "program": "our DFT code", "energy_above_hull_meV_per_atom": 0, "magnetic_order_without_4f_moments": "none"}, "run_times": {"this_property": ["Our DFT code, r²SCAN single point with Bader charges (18 atoms, 90 k-points): 18 s on 16 vCPUs (AMD EPYC)."]}}